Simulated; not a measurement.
{"formula": "TaNbGaB", "space_group": "P-3m1", "property": "relaxed structure and formation energy", "method": {"name": "r²SCAN", "program": "dft", "known_error": "On alloys and other crystals with few anions or none in our tests, it missed measured formation enthalpies by 0.05 eV per atom and volumes by 1.5% on average. Its competing phases and elements may have used any of our builds. Put on one zero, their energies agreed within 0.13 meV per atom in nine of ten, but about one magnetic run in fifty ended in another state."}, "notes": ["A learned potential took the relaxation's first steps, and DFT finished it. No distortion of lower symmetry was looked for, except any that an order of spins or orbitals brings, so the crystal may be unstable against one.", "The values with spin–orbit coupling rest on a further run, with no atom moved. All the others leave it out.", "The hull is built from a list of measured and predicted phases of these elements, in the same method. Most of those were relaxed by a learned potential and then loosely by DFT, which in a few left the potential's cell as it was.", "In our tests the cohesive energies of 22 transition metals missed by 0.4 eV per atom on average, and a compound carries its elements' errors in proportion.", "The states at the Fermi level are averaged over about 0.1 eV.", "A label such as B1 counts that element's sites, in the structure's order.", "Our list of phases has no other structure of this formula, so none was compared."], "structure": {"cell": {"a": 3.195, "c": 13.562}, "sites": [["Ta", "2d", "1/3", "2/3", 0.0918], ["Nb", "2d", "1/3", "2/3", 0.4068], ["Ga", "2d", "1/3", "2/3", 0.7507], ["B", "1a", 0, 0, 0], ["B", "1b", 0, 0, 0.5]], "relaxed_in": "r²SCAN", "before_relaxation": {"source": "a calculated one from the Open Quantum Materials Database", "space_group": "P-3m1", "cell": {"a": 3.205, "c": 13.679}, "sites": [["Ta", "2d", "1/3", "2/3", 0.0915], ["Nb", "2d", "1/3", "2/3", 0.4073], ["Ga", "2d", "1/3", "2/3", 0.7502], ["B", "1a", 0, 0, 0], ["B", "1b", 0, 0, 0.5]]}}, "values": {"formation_energy_eV_per_atom": -0.54, "energy_above_hull_meV_per_atom": 116, "cohesive_energy_eV_per_atom": 6.39, "band_gap_eV": 0.0, "states_at_fermi_level_per_eV_per_atom": 0.22, "unenhanced_sommerfeld_coefficient_mJ_per_K2_per_mol_of_atoms": 0.52, "density_g_per_cm3": 9.82, "volume_Å3_per_atom": 14.99, "magnetic_order": "none", "formation_energy_with_spin_orbit_eV_per_atom": -0.543, "band_gap_with_spin_orbit_eV": 0.0, "states_at_fermi_level_with_spin_orbit_per_eV_per_atom": 0.23, "dimensions_of_bonding": 3, "is_polar": false, "nearest_neighbours_Å": {"Ta–B": 2.23, "Nb–B": 2.24, "Nb–Ga": 2.82}, "neighbours": {"Ta": "3 B at 2.23 Å, 3 Ga at 2.82 Å and 9 Ta (3 at 3.10 and 6 at 3.19 Å)", "Nb": "3 B at 2.24 Å, 3 Ga at 2.82 Å and 9 Nb (3 at 3.13 and 6 at 3.19 Å)", "Ga": "3 Nb at 2.82 Å, 3 Ta at 2.82 Å and 6 Ga at 3.19 Å [anticuboctahedron]", "B1": "6 Ta at 2.23 Å [BTa₆ octahedron]", "B2": "6 Nb at 2.24 Å [BNb₆ octahedron]"}, "lowest_mixture_of_other_formulas": [{"formula": "TaB", "space_group": "Cmcm", "share_of_atoms": 0.439, "formation_energy_eV_per_atom": -0.884, "structure_is_from": "the Materials Project"}, {"formula": "Nb5Ga3B", "space_group": "P6_3/mcm", "share_of_atoms": 0.273, "formation_energy_eV_per_atom": -0.551, "structure_is_by_analogy": true}, {"formula": "TaNb2Ga2", "space_group": "P4/mbm", "share_of_atoms": 0.151, "formation_energy_eV_per_atom": -0.445, "structure_is_from": "OQMD"}, {"formula": "Nb5Ga13", "space_group": "Cmmm", "share_of_atoms": 0.136, "formation_energy_eV_per_atom": -0.363, "structure_is_from": "the Materials Project"}], "energy_above_that_mixture_meV_per_atom": 116}, "notes_on_the_results": {"notes": ["The formation energy is relative to bcc Ta, bcc Nb, α-Ga and α-rhombohedral B.", "No lower state came from starting with parallel spins.", "Its electrons could fill whole bands, but these overlap the next by at least 1.40 eV."]}, "run_times": {"relaxation_and_ground_state": ["The learned potential PET-MAD, first guess at the structure, which DFT may not use (8 atoms): 14 s on 4 vCPUs (AMD EPYC).", "r²SCAN single point, 5 runs (8 atoms): from 11 s (98 k-points, spin-polarised) to 49 s (972 k-points) on 4 vCPUs (Intel Xeon), summing to 1.8 min.", "r²SCAN relaxation, 2 runs (8 atoms): 13 s (432 k-points, 6 steps) and 16 s (972 k-points, 4 steps) on 16 vCPUs (Intel Xeon).", "r²SCAN single point with band energies (8 atoms, 432 k-points, bands at 192 k-points): 7 s on 16 vCPUs (Intel Xeon).", "r²SCAN single point with density of states (8 atoms, 225 k-points, 1,800-point k-mesh for the density of states): 24 s on 4 vCPUs (Intel Xeon).", "r²SCAN+SOC single point with density of states (8 atoms, 225 k-points, 1,800-point k-mesh for the density of states): 21 s on 16 vCPUs (Intel Xeon).", "Together these used 25 vCPU-minutes."]}}